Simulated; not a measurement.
{"formula": "LaYCuGa", "space_group": "F-43m", "property": "plasma frequency and Fermi velocity", "method": {"name": "r²SCAN", "program": "The DFT code and BoltzTraP2 26.3.1", "known_error": "In our tests on 28 metals, its plasma frequencies missed the measured ones by 13% in the median and were mostly too high, most of all in the magnets Fe and FeSn, at 1.7 and 2.6 times the measured."}, "notes": ["The sums over the Fermi surface are at 300 K, without spin–orbit coupling. The plasma frequency is Drude's, unscreened. All electrons are taken to have one mean free path λ, which isn't calculated. Correlations that make electrons heavier are left out."], "caution": "Some of these results are doubtful; see the notes after them.", "structure": {"cell": {"a": 7.274}, "sites": [["La", "4a", 0, 0, 0], ["Y", "4b", 0.5, 0.5, 0.5], ["Cu", "4c", 0.25, 0.25, 0.25], ["Ga", "4d", 0.75, 0.75, 0.75]], "relaxed_in": "r²SCAN", "starting_structure": "a calculated one from the Alexandria database"}, "values": {"plasma_frequency_eV": 2.13, "rms_fermi_velocity_1e5_m_per_s": 2.43, "resistivity_times_mean_free_path_1e-16_ohm_m2": 33.8}, "ground_state": {"method": "r²SCAN", "program": "dft", "energy_above_hull_meV_per_atom": 86, "magnetic_order": "none"}, "notes_on_the_results": {"notes": ["On their own k-mesh, these sums have 0.71 states per eV and atom at the Fermi level.", "A check of the slopes at some points suggests that the interpolation makes the plasma frequency about 4% too low."]}, "run_times": {"this_property": ["r²SCAN single point with band energies, 10 runs (4 atoms, 8×8×8 k-mesh): from 8 s (bands at 35 k-points) to 26 s (bands at 320 k-points) on 4 vCPUs (AMD EPYC), summing to 3.1 min.", "r²SCAN single point with band energies, 6 runs (4 atoms, 8×8×8 k-mesh): from 13 s (bands at 1,140 k-points) to 28 s (bands at 2,812 k-points) on 16 vCPUs (AMD EPYC), summing to 2.1 min.", "BoltzTraP2, band interpolation and Boltzmann transport, 6 runs (4 atoms, 4 bands): from 6 s (35 irreducible k-points) to 2.4 min (3,107 irreducible k-points) on 4 vCPUs (AMD EPYC), summing to 3.2 min.", "BoltzTraP2, band interpolation and Boltzmann transport (4 atoms, 4 bands, 8,436 irreducible k-points): 14 min on 32 vCPUs (Intel Xeon).", "Together these used 8.5 vCPU-hours."]}}